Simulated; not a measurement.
{"formula": "Mn2ZrSnO6", "space_group": "R3", "property": "magnetocrystalline anisotropy and orbital moments", "method": {"name": "r²SCAN with spin–orbit coupling, in the projected form, by second variation, without the spins' canting", "program": "dft", "known_error": "On insulators with first-row d³ or high-spin d⁵ ions in our tests, it missed the measured anisotropy by up to 0.35 meV per magnetic atom. On eight of those in the DFT code, second variation missed by up to 0.13 meV, which was half of that crystal's measured value, and gave the wrong sign for one with a tiny anisotropy. r²SCAN has no unique form for spins that can tilt. On 60 random magnets with small cells, in the DFT code but with older PAW data and coarser k-meshes, the spin–orbit part in its multicollinear form, which we trust less, differed from the projected form's by a median of 21%, and had the other sign for 6."}, "notes": ["The anisotropy is for 0 K, and includes the dipolar energy.", "The remaining notes are on the crystal's structure and ground state.", "In our tests on oxides of divalent Mn or Ni, the gap in r²SCAN with a U was mostly too narrow, by up to 1.8 eV.", "r²SCAN+U can choose the wrong magnetic order, or give one to a crystal that really has none."], "caution": "Some of these results are doubtful; see the notes after them.", "values": {"anisotropy_constant_MJ_per_m3": -0.065, "anisotropy_energy_meV_per_magnetic_atom": -0.024, "easy_plane_at_right_angles_to": "c", "direction_is_clear_of_the_known_error": false}, "structure": {"cell": {"a": 5.403, "c": 14.291}, "sites": [["Mn", "3a", 0, 0, 0], ["Mn", "3a", 0, 0, 0.4955], ["Zr", "3a", 0, 0, 0.2169], ["Sn", "3a", 0, 0, 0.7142], ["O", "9b", 0.0467, 0.3502, 0.7842], ["O", "9b", 0.0486, 0.6932, 0.286]], "relaxed_in": "r²SCAN+U (U = 1.7 eV on Mn)", "starting_structure": "a calculated one from the Alexandria database"}, "ground_state": {"method": "r²SCAN+U", "program": "dft", "energy_above_hull_meV_per_atom": 28, "magnetic_order": "ferrimagnetic"}, "notes_on_the_results": {"notes": ["In the calculated order, spins are opposed in all of the Mn1–Mn2 pairs at 3.89 Å and in all at 3.96 Å. An element's sites are numbered as they come in the structure. The real crystal's pattern can be another.", "Spin–orbit coupling is added to the collinear state by second variation. In r²SCAN the spin moments within atomic spheres are Mn1 4.14, Mn2 −4.13 μB. This calculation leaves out the U, so its moments and gap differ from the ground state's. Without spin–orbit coupling, and on a rough k-mesh, the gap is about 2.3 eV.", "The spins come out lying in the plane at right angles to c. Along c they cost 0.0245 meV per magnetic atom more, so K = −0.065 MJ/m³. K is less than semilocal functionals usually miss by in an insulator, so which direction is easier isn't settled.", "In meV per magnetic atom, the energy along a less that along c is made of −0.0112 from spin–orbit coupling in second variation and −0.0132 from the dipolar fields between the atoms (without a sample's shape). Half the change in each element's spin–orbit energy is Mn −0.0034, Zr −0.0053, Sn −0.0065, O +0.0035. That splits what two elements cause together equally between them, and would add up to the first part if second order were exact.", "Orbital moments projected on orthogonalised (Löwdin) atomic orbitals are all under 0.002 μB.", "The dipolar part is summed over the spin density of the run without spin–orbit coupling. It leaves out each atom's field on itself, taking an atom to be all the points that lie nearest to it. With touching spheres as the atoms, it would be −0.0022 meV per magnetic atom, in place of −0.0132.", "In its projected form, r²SCAN sees the spin density only along the direction that is being tested, so a tilt of the spins away from that direction has no exchange field. Symmetry lets the spins cant when they lie along some of these directions. The projected form leaves out the energy of that canting, which can exceed the whole anisotropy, and reverse its sign. Second variation in the multicollinear form, which includes canting but can also give an ion a false anisotropy, above all one of spin ½, would make the whole energy along a less that along c −0.0337 meV per magnetic atom, in place of −0.0245.", "The finest k-mesh has 784 points, with a smearing of 0.05 eV. The directions are compared by their free energies at that smearing. The PAW data and the cutoff, of 594 eV, are the defaults of the DFT code.", "The remaining notes are on the crystal's structure and ground state.", "Its opposed Mn moments are equal, as in an antiferromagnet, and it counts as ferrimagnetic only because no symmetry relates their sites."]}, "run_times": {"this_property": ["r²SCAN single point (10 atoms, 98 k-points, spin-polarised): 14 s on 4 vCPUs (Intel Xeon).", "NumPy and SciPy, dipolar sum over the spin density: 7 s on 4 vCPUs (Intel Xeon).", "r²SCAN single point with force-theorem magnetic anisotropy, continued from the converged state, 3 runs (10 atoms, 98 k-points, spin-polarised): from 26 s to 2.1 min (784-point k-mesh for the non-self-consistent bands) on 4 vCPUs (Intel Xeon), summing to 4.2 min.", "Together these used 18 vCPU-minutes."]}}